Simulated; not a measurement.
{"formula": "RbMnCl2F", "space_group": "P4/mmm", "property": "electric field gradients and quadrupole couplings", "method": {"name": "r²SCAN+U (U = 1.7 eV on Mn)", "program": "dft", "known_error": "In our tests on 74 crystals, none a known magnet or with a U, 83 quadrupole couplings lay typically 10% from the measured ones, but small ones can be far off, and in four salts with nearly degenerate d orbitals Fe's Mössbauer splittings were mostly 1.6 to 3 times too large."}, "notes": ["The gradients are for atoms at rest. Vzz is the tensor's principal value of largest size. A coupling is the size of eQVzz/h, for the isotope's tabulated quadrupole moment Q (Stone, IAEA, INDC(NDS)-0833, 2021).", "The gradients are those of the magnetic state, whose order, uneven filling of the orbitals or slight distortion can give a site a gradient or an asymmetry that the structure's symmetry forbids. Where it makes a site's atoms differ, the largest is given. An NQR line leaves out the hyperfine field of that order, which would split it.", "The remaining notes are on the crystal's structure and ground state.", "In our tests on five chlorides and bromides, the gap in r²SCAN with a U was up to 1.5 eV too narrow. We have tested no fluoride, whose gap may be several eV too narrow.", "r²SCAN+U can choose the wrong magnetic order, or give one to a crystal that really has none."], "values": {"sites": {"Rb": {"Vzz_1e21_V_per_m2": 0.71, "asymmetry": 0.0, "isotope": "87Rb", "quadrupole_coupling_size_MHz": 2.3, "highest_NQR_line_MHz": 1.15}, "Mn": {"Vzz_1e21_V_per_m2": -5.93, "asymmetry": 0.0, "isotope": "55Mn", "quadrupole_coupling_size_MHz": 47.3, "highest_NQR_line_MHz": 14.2}, "Cl": {"Vzz_1e21_V_per_m2": 8.68, "asymmetry": 0.25, "Vzz_axis": "at right angles to c (towards a neighbouring Mn)", "isotope": "35Cl", "quadrupole_coupling_size_MHz": 17.1, "highest_NQR_line_MHz": 8.66}, "F": {"Vzz_1e21_V_per_m2": 8.93, "asymmetry": 0.0}}}, "structure": {"cell": {"a": 5.211, "c": 4.121}, "sites": [["Rb", "1a", 0, 0, 0], ["Mn", "1d", 0.5, 0.5, 0.5], ["Cl", "2e", 0, 0.5, 0.5], ["F", "1c", 0.5, 0.5, 0]], "relaxed_in": "r²SCAN+U (U = 1.7 eV on Mn)", "starting_structure": "a calculated one from the Alexandria database"}, "ground_state": {"method": "r²SCAN+U", "program": "dft", "energy_above_hull_meV_per_atom": 14, "magnetic_order": "antiferromagnetic"}, "notes_on_the_results": {"notes": ["By Löwdin's projections, Cl's p orbital along the axis of Vzz holds 1.84 electrons, and the two across it 1.95 each on average. These counts move charge from anions to cations, so they compare only between sites with like neighbours, and to about 0.03 electron. In our tests an imbalance of under 0.2 electron followed the gradient poorly."]}, "run_times": {"this_property": ["r²SCAN+U single point with electric field gradients (10 atoms, 192 k-points, spin-polarised): 29 s on 4 vCPUs (Intel Xeon).", "r²SCAN+U single point (10 atoms, 192 k-points, spin-polarised): 36 s on 4 vCPUs (Intel Xeon).", "Together these used 4.3 vCPU-minutes."]}}